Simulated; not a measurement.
{"material": "amorphous Ta₆₂Si₃₈ oxide", "nominal_atomic_percent": {"O": 69.79, "Si": 11.48, "Ta": 18.73}, "how_its_cells_were_made": "The learned potential PET-MAD-S 1.6 cooled 6 melts of about 96 atoms (starting temperature 4200 to 4500 K) at 93 to 99 K/ps, with its pressure corrected to DFT's, to 45% of their starting temperature, and then to 300 K in a few ps. VASP, in r²SCAN+rVV10 without spin, then relaxed each glass's atoms and volume at 0 K. Springs kept the hot anions from pairing. So fast a quench leaves more disorder than a real glass has, and the composition may really crystallise or unmix.", "cell": "Number 4 of 6. One cell's values scatter about the glass's.", "atoms_in_the_cell": {"O": 67, "Si": 11, "Ta": 18}, "structure": {"method": "A learned potential's quench, last relaxed in r²SCAN+rVV10 by our DFT code.", "cubic_cell_side_angstrom": 11.192, "positions_angstrom": {"O": [[7.8, 0.45, 2.75], [0.83, 2.07, 5.66], [2.94, 0.59, 10.92], [7.89, 4.06, 6.9], [6.44, 5.41, 5.19], [2.61, 0.27, 3.09], [5.11, 0.22, 8.38], [9.64, 8.59, 8.24], [9.52, 8.14, 2.72], [0.64, 4.08, 0.62], [11.07, 5.67, 9.92], [0.03, 6.83, 4.54], [5.28, 0.82, 1.52], [4.4, 9.39, 6.69], [9.02, 2.87, 1.66], [6.97, 2.82, 4.79], [2.42, 4.93, 10.04], [8.28, 7.32, 4.95], [5.26, 9.17, 0.34], [2.72, 2.67, 1.34], [1.76, 7.97, 9.27], [1.39, 3.96, 3.11], [5.67, 0.14, 4.59], [6.93, 7.64, 10.16], [8.77, 6.22, 8.86], [4.51, 8.2, 9.28], [1.53, 4.37, 7.12], [3.95, 3.64, 7.58], [7.2, 4.89, 1.92], [9.73, 5.45, 2.18], [10.27, 8.38, 0.24], [1.91, 8.32, 6.36], [8.8, 11.02, 5.37], [1.68, 9.58, 1.0], [3.93, 4.78, 2.7], [11.19, 10.84, 6.83], [4.94, 6.44, 0.08], [3.53, 6.57, 7.5], [5.7, 9.53, 2.85], [6.78, 0.12, 10.69], [5.18, 3.65, 0.69], [0.38, 10.12, 9.89], [9.7, 3.74, 8.8], [8.79, 4.76, 11.03], [4.55, 2.15, 9.85], [10.97, 0.32, 3.83], [9.5, 2.0, 6.88], [8.89, 4.82, 4.55], [7.56, 2.19, 8.74], [3.46, 8.34, 3.79], [9.29, 2.0, 4.21], [0.99, 9.16, 3.63], [2.72, 10.29, 8.48], [9.1, 0.13, 8.99], [3.54, 1.07, 6.35], [2.01, 1.91, 8.32], [2.47, 5.96, 4.51], [10.16, 10.63, 1.66], [7.95, 9.44, 1.05], [1.39, 6.74, 0.51], [6.83, 7.17, 7.14], [5.75, 7.99, 4.96], [7.22, 9.67, 8.35], [3.19, 3.47, 4.93], [0.32, 1.72, 1.84], [6.8, 0.67, 6.68], [5.48, 6.96, 2.62]], "Si": [[9.47, 9.13, 1.46], [8.7, 4.46, 1.41], [1.23, 3.08, 1.75], [6.81, 6.96, 5.53], [8.64, 3.0, 7.84], [2.76, 4.54, 3.79], [5.04, 8.21, 3.53], [7.58, 4.24, 5.32], [1.11, 5.34, 10.92], [5.38, 7.86, 10.59], [9.58, 5.1, 9.67]], "Ta": [[2.4, 2.68, 6.47], [4.99, 11.11, 6.37], [1.15, 10.72, 2.56], [7.84, 7.85, 8.53], [0.92, 8.48, 10.94], [1.81, 7.75, 4.62], [9.6, 1.26, 2.51], [4.25, 2.01, 0.5], [5.37, 5.34, 1.59], [10.45, 0.93, 5.62], [7.07, 0.34, 8.9], [7.4, 0.94, 4.77], [3.28, 0.8, 9.12], [9.58, 6.51, 3.79], [2.91, 4.98, 8.19], [3.14, 8.49, 7.97], [10.45, 10.23, 8.46], [6.33, 10.4, 1.32]]}}, "density": {"method": "The volume that VASP's r²SCAN+rVV10 gave after the learned potential's quench.", "known_error": "It was 4% from the measured density (root mean square) in 45 oxide glasses and dense films.", "g_per_cm3": 5.49}, "thermal_conductivity": {"method": "Calculated by the harmonic theory of Allen and Feldman, in r²SCAN+rVV10 without spin, by our plane-wave PAW DFT code. That relaxed the cell's atoms again at its volume, to 0.003 eV/Å, and found its force constants by perturbation theory, at 500 eV and Γ. They were interpolated to 4×4×4 wavevectors, with the long-ranged forces of the Born charges. A mode's diffusivity sums its couplings to the others by the heat flux, and we gave that sum's delta function a Gaussian's standard deviation of 1.3 meV, which is four spacings of the lower half of the modes. The modes have Bose–Einstein statistics, and the structure is frozen at every temperature. Anharmonicity, the long free paths of sound waves, any electrons' heat and a film's interfaces are left out.", "known_error": "It usually reads low, and it failed its check on films. For about 55 bulk oxide glasses at room temperature, it gave a median 0.8 of the measured value, and 0.65 to 1.1 for eight in ten. About a quarter of those were measured as diffusivities, which we multiplied by our own heat capacities. For 19 oxide and nitride films the median was 0.8 too, but that range was 0.5 to 1.6, and it predicted the changes between one laboratory's films no better than assuming none. In–Zn and In–Ga–Zn oxides read 0.45 to 0.75, and no oxide of Hf or Zr could be checked. Other temperatures are nearly unchecked, and the cold values can be much lower still, as Si₃N₄'s was at 100 K.", "at_300_k_w_per_m_k": 0.643, "along_x_y_and_z_at_300_k_w_per_m_k": [0.57, 0.706, 0.654], "by_temperature_w_per_m_k": {"100 K": 0.347, "150 K": 0.463, "200 K": 0.542, "250 K": 0.599, "300 K": 0.643, "400 K": 0.704, "500 K": 0.741, "600 K": 0.766}}, "dielectric_response": {"method": "Perturbation theory in r²SCAN+rVV10 by our DFT code, on a shifted 2×2×2 mesh, with the ions' part from the harmonic modes at Γ. One soft mode can dominate that part in a cell.", "known_error": "These weren't themselves checked against measurements. In 356 oxide cells both constants were a median 2% above those of a method in VASP, whose static constant erred by about 25% against measured oxides. That one was 1.6 to 1.8 times too high for five of nine films with much La or Zr, and only 0.4 to 0.6 of the four highest measured constants, those of Nb₂O₅, SrTa₂O₆, LaLuO₃ and a bismuth borate.", "electronic_dielectric_constant": 3.32, "static_dielectric_constant": 10.2, "mean_born_charges_e": {"O": -2.14, "Si": 3.9, "Ta": 5.59}}, "run_times": ["r²SCAN+rVV10 relaxation, perturbation theory with a field and Allen–Feldman sums in our DFT code (96 atoms): 485 s on 16 vCPUs (AMD EPYC)."]}